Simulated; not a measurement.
{"step": "Ni(tmeda)Cl2* + AlH2* → Ni(tmeda)Cl* + AlH2Cl*", "abbreviations": {"tmeda": "tetramethylethylenediamine, C6H16N2"}, "face": "Ni(111)", "about": "Part of a network of reactions for the thermal atomic layer deposition of Ni on itself. The slab was cut from the crystal at rev-vdW-DF2's lattice (a = 3.497 Å), and is 6.1 Å thick, with its lowest 50% of atoms held. It's a magnet in rev-vdW-DF2, with up to 0.7 μB on an atom, and the learned potentials that proposed its structures take no spin. In rev-vdW-DF2's tests of this slab with Cl, CO and an adatom, a finer k-mesh than the energies' moved an energy of adsorption by up to 0.01 eV (0.8%), a wider cell (where the site was the same) by 0.007 eV (0.4%), and more held layers by 0.01 eV (0.6%), where the percentages are of those energies' mean size. r²SCAN+rVV10 makes the clean slab a stronger magnet than rev-vdW-DF2 does (0.81 μB an atom against 0.65), and can stand apart on it: counted from CH₄ and H₂, it puts a C atom 0.48 eV higher, against at most 0.13 on the pure metals without spin.", "method": "Plane-wave PAW DFT in our DFT code. rev-vdW-DF2 made the structures and vibrations, from starts that learned potentials proposed, and r²SCAN+rVV10, optB88-vdW and RPBE are single points on those structures. optB88-vdW is close kin to rev-vdW-DF2, so their agreement shows little, and RPBE has no dispersion, so it binds large fragments too weakly. A star marks what is adsorbed. Each fragment is alone in its cell on a clean face, where a film that grows is crowded and rough. Energies are electronic, with no zero-point energy unless they say so. The slab is Ni100, with its lowest 50 atoms held, in a cell of 1.32 nm² by 25 Å, with a dipole correction. Its k-mesh is 2×2 shifted for structures and 2×2 shifted for energies, which are extrapolated from a Gaussian smearing of 0.2 eV. Each energy had a search for lower electronic states. rev-vdW-DF2's also tested for a magnet, and the other methods have spin only where it found one. Wavenumbers are with the slab held still, so by the reduced mass the stretch of a bond to one of its atoms is too low, by up to about half where that atom is much the lighter. Reactants and products are each at their lowest found, and apart, from runs that aren't among those timed here. For a metal complex that any cycle doses, a whole silane, H2, O2, O3 and N2O, that is only among the forms in which it lands from the gas. Atoms count as bonded within 1.22 times the sum of their covalent radii plus 0.1 Å, and hollows of different stacking aren't told apart.", "search": "The learned potential PET-MAD began 36 scans and 80 guesses with the bonds half made, and refined the lowest. Another learned potential climbed from 32 copies of the lowest tops. DFT tried 1 of the lowest paths, and a lower one may exist. Moves between sites and conformers are taken to be faster than the step. One calculator jumped between all these structures, which is the likely cause of any warning on its trajectory's energy.", "known_errors": ["Against 15 barriers of small molecules on Ru, Rh, Ir and NiAl, derived from measurements (three are those of functionals that match molecular beams, one of them RPBE), the mean absolute error was 0.41 eV (46% of the mean size) in rev-vdW-DF2, 0.50 (55%) in r²SCAN+rVV10, 0.35 (39%) in optB88-vdW and 0.16 (18%) in RPBE. On average rev-vdW-DF2 put the 7 from the gas 0.56 eV (77%) too low, the 5 splittings on the surface 0.29 eV (31%) too low and the 3 recombinations 0.28 eV (22%) too high. In rev-vdW-DF2, 29 differences between them of over 0.2 eV (0.87 on average) were 58% off, and 86% had the right sign. So rev-vdW-DF2 missed our pass mark (0.2 eV and 25%, with differences under 50% off and 85% right in sign). RPBE met it. Trends between faces are barely tested. No measured case had a halogen, a precursor or a large ligand, or was on Mo or a silicide.", "In all 26 whole reactions that were checked against tabulated enthalpies (of metal halides, carbonyls and RuO₄), all four methods put the way from the gaseous precursor to the film too far uphill, by a mean 1.6 to 1.9 eV a molecule (47% to 57% of the mean size). Their spread doesn't show this error, and how it's shared among the steps is unknown.", "A random 162 steps were searched again on PET-MAD alone, about three times as hard and from another seed. In rev-vdW-DF2 its top was over 0.1 eV lower (about 14% of a typical barrier) in 24, and that much higher in 11. Only 10 of the lower ones were converged saddles that lead to the products, and those were at most 0.5 eV lower.", "As a test of the program alone, VASP made r²SCAN+rVV10 single points on the same structures for 1099 steps of smaller fragments without spin. Its barriers differed from our DFT code's by a mean 0.004 eV (0.6% of their mean size), and by at most 0.03."], "outcome": "On the lowest proposed path DFT couldn't converge this step's saddle, so the barrier is only an estimate, which may be too high or too low. The top is no stationary point: DFT relaxed it with its reacting coordinates held where PET-MAD's path was highest, and with springs on any other bond within the adsorbate that was about to part. ", "in_rev-vdW-DF2": {"apart": {"Ni(tmeda)Cl2*": "Ni to 1 Ni; Cl to 1 Ni; Cl to 2 Ni", "Ni(tmeda)Cl*": "Ni to 3 Ni; Cl to 1 Ni"}, "along_the_path": {"top": {"eV_against_the_top_on_the_structures_mesh": 0.0, "parting_Ni1–Cl27_Å": 2.27, "forming_Cl27–Al28_Å": 3.42, "bonded": "Ni to 2 Ni; Cl to 3 Ni; Cl to 1 Ni; Al to 4 Ni; H to 2 Ni"}}, "at_the_top": {"bonds_to_the_slab_Å": {"Ni1–Ni(s)": [2.68, 2.73], "Cl26–Ni(s)": [2.28, 2.39, 2.41], "Cl27–Ni(s)": [2.23], "Al28–Ni(s)": [2.25, 2.3, 2.66, 2.8], "H30–Ni(s)": [1.64, 1.79]}, "own_bonds_Å": {"Ni1–N6": 2.13, "C2–N6": 1.48, "N6–C7": 1.48, "N6–C11": 1.49, "C11–C14": 1.51, "C14–N17": 1.48, "N17–C18": 1.47, "N17–C22": 1.48, "Ni1–Cl26": 2.52, "Ni1–Cl27": 2.27, "Al28–H29": 1.59, "Al28–H30": 1.9}, "bader_charge_e": 0.46, "bader_charges_e": {"Ni1": 0.61, "C2": 0.29, "N6": -0.94, "C7": 0.28, "C11": 0.3, "C14": 0.32, "N17": -0.94, "C18": 0.29, "C22": 0.31, "Cl26": -0.51, "Cl27": -0.53, "Al28": 1.84}, "work_function_eV": {"clean": 5.34, "with_it": 3.61}, "d_band_centre_of_the_bonded_atoms_when_clean_eV": -1.46, "moment_of_the_cell_μB": {"clean": 64.57, "with_it": 63.56}, "largest_move_of_a_slab_atom_Å": 0.1, "wavenumbers_cm-1": "24i 37 42 47 56 72 80 94 108 115 123 137 159 171 183 190 204 216 223 243 245 285 289 294 309 333 348 394 429 438 441 460 463 473 573 586 765 785 824 914 940 981 998 1003 1031 1055 1074 1077 1108 1139 1159 1191 1196 1217 1225 1264 1273 1340 1366 1381 1382 1405 1409 1411 1416 1421 1426 1433 1439 1442 1446 1448 1467 1839 2866 2870 2884 2886 2891 2911 2931 2951 2953 2986 2994 2996 3008 3014 3051 3063", "structure_Å": "Ni1 0.00 0.00 2.44; C2 -0.88 1.53 4.71; H3 -0.08 0.89 5.10; H4 -1.60 1.75 5.53; H5 -0.43 2.46 4.37; N6 -1.57 0.88 3.57; C7 -2.48 1.89 2.99; H8 -1.90 2.72 2.56; H9 -3.08 1.43 2.19; H10 -3.17 2.28 3.76; C11 -2.42 -0.25 4.02; H12 -3.24 0.12 4.66; H13 -2.87 -0.69 3.11; C14 -1.60 -1.27 4.78; H15 -2.24 -2.13 5.06; H16 -1.23 -0.83 5.71; N17 -0.44 -1.72 3.98; C18 -0.81 -2.91 3.20; H19 0.01 -3.18 2.51; H20 -1.00 -3.78 3.88; H21 -1.70 -2.72 2.59; C22 0.68 -2.05 4.88; H23 1.51 -2.47 4.30; H24 0.36 -2.80 5.63; H25 1.03 -1.14 5.39; Cl26 0.83 2.31 1.89; Cl27 2.08 -0.89 2.29; Al28 2.65 -4.23 1.80; H29 2.71 -4.26 3.40; H30 4.38 -3.90 1.07; Ni(s) 0.84 0.98 0.04; Ni(s) -0.39 -1.15 0.05; Ni(s) -0.41 3.19 0.05; Ni(s) 2.14 3.18 0.05; Ni(s) 2.12 -1.13 0.07; Ni(s) 4.55 -5.39 0.09; Ni(s) 3.40 -3.21 -0.06; Ni(s) 2.05 -5.47 -0.04; Ni(s) 0.89 -3.31 0.04"}}, "notes": ["AlH2* has no energy, as it relaxed to AlH* + H*.", "AlH2Cl* has no energy, as it relaxed to AlCl* + 2 H*.", "Ni(tmeda)Cl2* is taken as it lands from the gas, with no full bond from its Ni to the slab. A form with one may be much lower, and may be the one in which it lands on another face.", "Whatever has over nine atoms other than H is in a wider cell than the rest. Each energy is taken against its own cell's clean slab."], "run_times": ["a search for a fragment's poses with the learned potential PET-MAD (127 atoms): 1,421 s on 16 vCPUs (Intel Xeon).", "a search for a step's saddles with the learned potential PET-MAD (130 atoms): 6,087 s on 16 vCPUs (Intel Xeon).", "rev-vdW-DF2 search for a saddle and its ends in our DFT code, with the learned potential PET-MAD choosing the steps (130 atoms): 5,310 s on 16 vCPUs (AMD EPYC).", "rev-vdW-DF2 relaxation of a slab in our DFT code (100 atoms): 535 s on 16 vCPUs (Intel Xeon).", "rev-vdW-DF2 single point on a slab in our DFT code, with a search for lower electronic states, 3 runs (100 to 130 atoms): 339 to 577 s each on 16 vCPUs (AMD EPYC, Intel Xeon).", "r²SCAN+rVV10 single point on a slab in our DFT code, with a search for lower electronic states, 2 runs (100 to 130 atoms): 732 to 2,103 s each on 16 vCPUs (Intel Xeon).", "optB88-vdW single point on a slab in our DFT code, with a search for lower electronic states, 2 runs (100 to 130 atoms): 400 to 526 s each on 16 vCPUs (AMD EPYC, Intel Xeon).", "RPBE single point on a slab in our DFT code, with a search for lower electronic states, 2 runs (100 to 130 atoms): 389 to 538 s each on 16 vCPUs (Intel Xeon).", "searches for saddles and their ends with a learned potential, and not DFT (130 atoms): 47 s on one shared H100.", "rev-vdW-DF2 force constants of an adsorbate by finite differences in our DFT code, 5 runs (130 atoms): 1,652 to 4,109 s each on 16 vCPUs (AMD EPYC, Intel Xeon)."]}